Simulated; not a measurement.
{"formula": "Sr3CaV4O12", "space_group": "Cm", "property": "electric field gradients and quadrupole couplings", "method": {"name": "r²SCAN+U (U = 1 eV on V)", "program": "dft", "known_error": "In our tests on 74 crystals, none a known magnet or with a U, 83 quadrupole couplings lay typically 10% from the measured ones, but small ones can be far off, and in four salts with nearly degenerate d orbitals Fe's Mössbauer splittings were mostly 1.6 to 3 times too large."}, "notes": ["The gradients are for atoms at rest. Vzz is the tensor's principal value of largest size. A coupling is the size of eQVzz/h, for the isotope's tabulated quadrupole moment Q (Stone, IAEA, INDC(NDS)-0833, 2021). A site's number counts its element's sites in the structure's order.", "The gradients are those of the magnetic state, whose order, uneven filling of the orbitals or slight distortion can give a site a gradient or an asymmetry that the structure's symmetry forbids. Where it makes a site's atoms differ, the largest is given. An NQR line leaves out the hyperfine field of that order, which would split it.", "The remaining notes are on the crystal's structure and ground state.", "r²SCAN+U can choose the wrong magnetic order, or give one to a crystal that really has none.", "A U can give moments to a compound with one d electron that really has none, as it does the metal SrVO₃, and VO₂, whose ions really pair.", "With a U, an order of the d orbitals can distort a crystal far more than it really does."], "caution": "Some of these results are doubtful; see the notes after them.", "structure": {"cell": {"a": 10.852, "b": 7.704, "c": 12.094, "beta": 116.46}, "sites": [["Sr", "4b", 0, 0.2492, 0], ["Sr", "4b", 0.1281, 0.2506, 0.7489], ["Sr", "4b", 0.2578, 0.2497, 0.4984], ["Ca", "4b", 0.377, 0.2495, 0.2478], ["V", "2a", 0.004, 0, 0.4973], ["V", "2a", 0.1292, 0, 0.2506], ["V", "2a", 0.2543, 0, 0.0012], ["V", "2a", 0.3792, 0, 0.7463], ["V", "2a", 0.5058, 0, 0.4936], ["V", "2a", 0.6287, 0, 0.2482], ["V", "2a", 0.7511, 0, 0.0032], ["V", "2a", 0.8776, 0, 0.7503], ["O", "2a", 0.0608, 0, 0.8654], ["O", "2a", 0.0829, 0, 0.3765], ["O", "2a", 0.1692, 0, 0.115], ["O", "2a", 0.1863, 0, 0.6233], ["O", "2a", 0.3178, 0, 0.8838], ["O", "2a", 0.324, 0, 0.3586], ["O", "2a", 0.4298, 0, 0.1405], ["O", "2a", 0.4369, 0, 0.615], ["O", "2a", 0.5706, 0, 0.8703], ["O", "2a", 0.5849, 0, 0.3887], ["O", "2a", 0.6718, 0, 0.1149], ["O", "2a", 0.6964, 0, 0.6347], ["O", "2a", 0.8239, 0, 0.8824], ["O", "2a", 0.8293, 0, 0.3621], ["O", "2a", 0.9292, 0, 0.1339], ["O", "2a", 0.9338, 0, 0.6164], ["O", "4b", 0.0047, 0.2501, 0.4945], ["O", "4b", 0.1289, 0.2571, 0.2508], ["O", "4b", 0.2514, 0.2487, 0.0055], ["O", "4b", 0.3776, 0.2403, 0.7495]], "relaxed_in": "r²SCAN+U (U = 1 eV on V)", "starting_structure": "a calculated one from the Materials Project"}, "values": {"sites": {"Sr1": {"Vzz_1e21_V_per_m2": 3.03, "asymmetry": 0.66, "isotope": "87Sr", "quadrupole_coupling_size_MHz": 22.3, "highest_NQR_line_MHz": 3.59}, "Sr2": {"Vzz_1e21_V_per_m2": 1.7, "asymmetry": 0.13, "isotope": "87Sr", "quadrupole_coupling_size_MHz": 12.5, "highest_NQR_line_MHz": 2.08}, "Sr3": {"Vzz_1e21_V_per_m2": 2.52, "asymmetry": 0.85, "isotope": "87Sr", "quadrupole_coupling_size_MHz": 18.6, "highest_NQR_line_MHz": 2.9}, "Ca": {"Vzz_1e21_V_per_m2": 2.0, "asymmetry": 0.21, "isotope": "43Ca", "quadrupole_coupling_size_MHz": 1.97, "highest_NQR_line_MHz": 0.42}, "V1": {"Vzz_1e21_V_per_m2": 5.26, "asymmetry": 0.56, "Vzz_axis": "towards a neighbouring O", "isotope": "51V", "quadrupole_coupling_size_MHz": 6.61, "highest_NQR_line_MHz": 1.37}, "V2": {"Vzz_1e21_V_per_m2": 1.43, "asymmetry": 0.54, "Vzz_axis": "towards a neighbouring O", "isotope": "51V", "quadrupole_coupling_size_MHz": 1.8, "highest_NQR_line_MHz": 0.374}, "V3": {"Vzz_1e21_V_per_m2": 6.93, "asymmetry": 0.65, "Vzz_axis": "towards a neighbouring O", "isotope": "51V", "quadrupole_coupling_size_MHz": 8.71, "highest_NQR_line_MHz": 1.78}, "V4": {"Vzz_1e21_V_per_m2": -2.57, "asymmetry": 0.56, "Vzz_axis": "towards a neighbouring O", "isotope": "51V", "quadrupole_coupling_size_MHz": 3.23, "highest_NQR_line_MHz": 0.669}, "V5": {"Vzz_1e21_V_per_m2": 4.58, "asymmetry": 0.89, "Vzz_axis": "towards a neighbouring O", "isotope": "51V", "quadrupole_coupling_size_MHz": 5.76, "highest_NQR_line_MHz": 1.13}, "V6": {"Vzz_1e21_V_per_m2": -4.54, "asymmetry": 0.92, "Vzz_axis": "towards a neighbouring O", "isotope": "51V", "quadrupole_coupling_size_MHz": 5.71, "highest_NQR_line_MHz": 1.11}, "V7": {"Vzz_1e21_V_per_m2": 6.1, "asymmetry": 0.08, "Vzz_axis": "towards a neighbouring O", "isotope": "51V", "quadrupole_coupling_size_MHz": 7.67, "highest_NQR_line_MHz": 1.64}, "V8": {"Vzz_1e21_V_per_m2": -2.48, "asymmetry": 0.21, "Vzz_axis": "towards a neighbouring O", "isotope": "51V", "quadrupole_coupling_size_MHz": 3.12, "highest_NQR_line_MHz": 0.665}, "O1": {"Vzz_1e21_V_per_m2": 2.81, "asymmetry": 0.44, "isotope": "17O", "quadrupole_coupling_size_MHz": 1.74, "highest_NQR_line_MHz": 0.503}, "O2": {"Vzz_1e21_V_per_m2": 2.28, "asymmetry": 0.14, "isotope": "17O", "quadrupole_coupling_size_MHz": 1.41, "highest_NQR_line_MHz": 0.421}, "O3": {"Vzz_1e21_V_per_m2": 2.83, "asymmetry": 0.12, "isotope": "17O", "quadrupole_coupling_size_MHz": 1.75, "highest_NQR_line_MHz": 0.524}, "O4": {"Vzz_1e21_V_per_m2": 3.65, "asymmetry": 0.17, "isotope": "17O", "quadrupole_coupling_size_MHz": 2.26, "highest_NQR_line_MHz": 0.673}, "O5": {"Vzz_1e21_V_per_m2": 3.84, "asymmetry": 0.38, "isotope": "17O", "quadrupole_coupling_size_MHz": 2.38, "highest_NQR_line_MHz": 0.695}, "O6": {"Vzz_1e21_V_per_m2": 4.71, "asymmetry": 0.7, "isotope": "17O", "quadrupole_coupling_size_MHz": 2.91, "highest_NQR_line_MHz": 0.81}, "O7": {"Vzz_1e21_V_per_m2": 4.69, "asymmetry": 0.45, "isotope": "17O", "quadrupole_coupling_size_MHz": 2.9, "highest_NQR_line_MHz": 0.84}, "O8": {"Vzz_1e21_V_per_m2": 4.28, "asymmetry": 0.06, "isotope": "17O", "quadrupole_coupling_size_MHz": 2.65, "highest_NQR_line_MHz": 0.795}, "O9": {"Vzz_1e21_V_per_m2": 4.09, "asymmetry": 0.28, "isotope": "17O", "quadrupole_coupling_size_MHz": 2.53, "highest_NQR_line_MHz": 0.749}, "O10": {"Vzz_1e21_V_per_m2": 2.97, "asymmetry": 0.43, "isotope": "17O", "quadrupole_coupling_size_MHz": 1.84, "highest_NQR_line_MHz": 0.533}, "O11": {"Vzz_1e21_V_per_m2": 3.95, "asymmetry": 0.05, "isotope": "17O", "quadrupole_coupling_size_MHz": 2.45, "highest_NQR_line_MHz": 0.734}, "O12": {"Vzz_1e21_V_per_m2": 2.7, "asymmetry": 0.45, "isotope": "17O", "quadrupole_coupling_size_MHz": 1.67, "highest_NQR_line_MHz": 0.483}, "O13": {"Vzz_1e21_V_per_m2": 4.79, "asymmetry": 0.4, "isotope": "17O", "quadrupole_coupling_size_MHz": 2.97, "highest_NQR_line_MHz": 0.864}, "O14": {"Vzz_1e21_V_per_m2": 3.68, "asymmetry": 0.2, "isotope": "17O", "quadrupole_coupling_size_MHz": 2.28, "highest_NQR_line_MHz": 0.678}, "O15": {"Vzz_1e21_V_per_m2": 3.73, "asymmetry": 0.21, "isotope": "17O", "quadrupole_coupling_size_MHz": 2.31, "highest_NQR_line_MHz": 0.687}, "O16": {"Vzz_1e21_V_per_m2": 4.85, "asymmetry": 0.55, "isotope": "17O", "quadrupole_coupling_size_MHz": 3.0, "highest_NQR_line_MHz": 0.856}, "O17": {"Vzz_1e21_V_per_m2": 3.92, "asymmetry": 0.15, "isotope": "17O", "quadrupole_coupling_size_MHz": 2.43, "highest_NQR_line_MHz": 0.725}, "O18": {"Vzz_1e21_V_per_m2": 3.39, "asymmetry": 0.37, "isotope": "17O", "quadrupole_coupling_size_MHz": 2.1, "highest_NQR_line_MHz": 0.613}, "O19": {"Vzz_1e21_V_per_m2": 3.89, "asymmetry": 0.21, "isotope": "17O", "quadrupole_coupling_size_MHz": 2.41, "highest_NQR_line_MHz": 0.716}, "O20": {"Vzz_1e21_V_per_m2": 3.21, "asymmetry": 0.2, "isotope": "17O", "quadrupole_coupling_size_MHz": 1.99, "highest_NQR_line_MHz": 0.591}}}, "ground_state": {"method": "r²SCAN+U", "program": "dft", "energy_above_hull_meV_per_atom": 29, "magnetic_order": "antiferromagnetic"}, "notes_on_the_results": {"notes": ["By Löwdin's projections, V1's d orbitals hold 3.20 electrons, and dxy + dx²−y² − (dxz + dyz)/2 − dz² is +0.50, with z along the axis of Vzz; V3's d orbitals hold 3.20 electrons, and dxy + dx²−y² − (dxz + dyz)/2 − dz² is +0.51, with z along the axis of Vzz; V7's d orbitals hold 3.20 electrons, and dxy + dx²−y² − (dxz + dyz)/2 − dz² is +0.49, with z along the axis of Vzz. These counts move charge from anions to cations, so they compare only between sites with like neighbours, and to about 0.03 electron. A positive imbalance makes Vzz more positive, but uneven p orbitals, which aren't counted, often outweigh it.", "Where the asymmetry is near 1, Vzz's sign and axis say little.", "The remaining notes are on the crystal's structure and ground state.", "The crystal's relaxation began in space group Fmmm with 40 atoms in the primitive cell, and didn't keep that symmetry.", "The electrons with a U may settle in several states, and this is the lowest that a search found in this cell."]}, "run_times": {"this_property": ["r²SCAN+U single point with electric field gradients (80 atoms, 49 k-points, spin-polarised): 5.7 min on 16 vCPUs (AMD EPYC).", "r²SCAN+U single point (80 atoms, 49 k-points, spin-polarised): 18 min on 16 vCPUs (Intel Xeon).", "Together these used 6.4 vCPU-hours."]}}